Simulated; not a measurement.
{"formula": "Y5AsS4", "space_group": "Immm", "property": "electric field gradients and quadrupole couplings", "method": {"name": "r²SCAN", "program": "dft", "known_error": "In our tests on 74 crystals, 83 quadrupole couplings of various elements lay typically 10% from the measured ones, and within 25% four times in five, though small ones can be far off."}, "notes": ["The gradients are for atoms at rest. Vzz is the tensor's principal value of largest size. A coupling is the size of eQVzz/h, for the isotope's tabulated quadrupole moment Q (Stone, IAEA, INDC(NDS)-0833, 2021). A site's number counts its element's sites in the structure's order."], "caution": "Some of these results are doubtful; see the notes after them.", "structure": {"cell": {"a": 3.97, "b": 5.586, "c": 19.679}, "sites": [["Y", "2a", 0, 0, 0], ["Y", "4i", 0, 0, 0.2004], ["Y", "4i", 0, 0, 0.3975], ["As", "2d", 0.5, 0, 0.5], ["S", "4j", 0.5, 0, 0.101], ["S", "4j", 0.5, 0, 0.2985]], "relaxed_in": "r²SCAN", "starting_structure": "a calculated one from the Alexandria database"}, "values": {"sites": {"Y1": {"Vzz_1e21_V_per_m2": -7.38, "asymmetry": 0.01}, "Y2": {"Vzz_1e21_V_per_m2": 0.82, "asymmetry": 0.76}, "Y3": {"Vzz_1e21_V_per_m2": 2.6, "asymmetry": 0.12}, "As": {"Vzz_1e21_V_per_m2": 0.94, "asymmetry": 0.11, "Vzz_axis": "along c", "isotope": "75As", "quadrupole_coupling_size_MHz": 7.1, "highest_NQR_line_MHz": 3.56}, "S1": {"Vzz_1e21_V_per_m2": -0.37, "asymmetry": 0.58, "isotope": "33S", "quadrupole_coupling_size_MHz": 0.614, "highest_NQR_line_MHz": 0.324}, "S2": {"Vzz_1e21_V_per_m2": -0.65, "asymmetry": 0.34, "isotope": "33S", "quadrupole_coupling_size_MHz": 1.08, "highest_NQR_line_MHz": 0.552}}}, "ground_state": {"method": "r²SCAN", "program": "dft", "energy_above_hull_meV_per_atom": 3, "magnetic_order": "none"}, "notes_on_the_results": {"notes": ["At As, a coarser mesh of k-points changes the gradient by 7%.", "By Löwdin's projections, As's p orbital along the axis of Vzz holds 1.36 electrons, and the two across it 1.36 each on average. These counts move charge from anions to cations, so they compare only between sites with like neighbours, and to about 0.03 electron. In our tests an imbalance of under 0.2 electron followed the gradient poorly.", "At Y1, Y2, Y3, S1 and S2, a coarser mesh of k-points may change the gradient by up to a quarter, or by 0.04 × 10²¹ V/m² where it is small."]}, "run_times": {"this_property": ["r²SCAN single point with electric field gradients, 2 runs (10 atoms): 13 s (960 k-points) and 17 s (1,875 k-points) on 16 vCPUs (AMD EPYC).", "r²SCAN single point (10 atoms, 400 k-points): 30 s on 4 vCPUs (AMD EPYC).", "Together these used 10 vCPU-minutes."]}}